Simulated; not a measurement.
{"formula": "Li5TaO5", "space_group": "C2/m", "property": "point defect", "of": {"defect": "Co on Li's site", "site": ["Li", "4i", 0.2856, 0, 0.1535]}, "method": {"name": "HSE06 supercell at one k-point, with the atoms held where r²SCAN left them after a search in PBEsol, and corrected for its size", "program": "VASP 6.6.1, with our DFT code for the band gap and the permittivities, and pydefect 0.10.1 for the correction", "known_error": "Twelve levels of V to Ni in five semiconductors, none an oxide or halide, lay 0.2 eV too near the valence band on average and up to 0.75."}, "notes": ["Where Co has a partly filled d or f shell, its levels are less sure, since its structures and spins come from semilocal functionals, and a hybrid too can misplace such a shell.", "Only the nearest neighbours are listed, so longer bonds may be left out.", "The remaining notes are on the crystal's structure and ground state.", "In a wide-gap oxide of Ti, V, Nb, Ta, Mo or W, the gap in r²SCAN is typically 0 to 15% below the measured edge of absorption, by our tests."], "caution": "Some of these results are doubtful; see the notes after them.", "values": {"host_band_gap_eV": 5.37, "stable_charges": [3, 2, 1, 0, -1], "transition_levels": [{"charges": "+3/+2", "above_valence_band_eV": 0.31, "below_conduction_band_eV": 5.05}, {"charges": "+2/+1", "above_valence_band_eV": 1.61, "below_conduction_band_eV": 3.75}, {"charges": "+1/0", "above_valence_band_eV": 4.19, "below_conduction_band_eV": 1.18}, {"charges": "0/-1", "above_valence_band_eV": 4.78, "below_conduction_band_eV": 0.59}]}, "structure": {"cell": {"a": 9.709, "b": 3.993, "c": 5.794, "beta": 108.64}, "sites": [["Li", "2a", 0, 0, 0], ["Li", "4i", 0.2856, 0, 0.1535], ["Li", "4i", 0.3081, 0, 0.6393], ["Ta", "2c", 0, 0, 0.5], ["O", "2d", 0, 0.5, 0.5], ["O", "4i", 0.1459, 0, 0.3265], ["O", "4i", 0.1569, 0, 0.8177]], "relaxed_in": "r²SCAN", "starting_structure": "a calculated one from the Materials Project"}, "ground_state": {"method": "r²SCAN", "program": "our DFT code", "energy_above_hull_meV_per_atom": 4, "magnetic_order": "none"}, "notes_on_the_results": {"notes": ["Charges from +4 to −2 were calculated, in a supercell of 88 atoms whose images lie 9.7 Å apart. There, at one mean-value k-point, away from Γ, VASP relaxed 39 defect structures with PBEsol, and then, with r²SCAN, the best at each charge that the defect held. A relaxation stops, often at its first step in the second functional, once it is predicted to gain under 4 meV more in the first or 8 meV in the second, and that gain is counted. One that runs out of steps may have up to 50 meV left. The size correction (after Kumagai and Oba) uses a static permittivity of 12 to 33 by axis. Of three sites it is on the one that is lowest at a charge of +2, by 0.29 and 0.33 eV in PBEsol. Its other charges were started only there, and on another site its levels may differ.", "VASP then ran HSE06 on seven of the defect's structures and on the perfect cell, with the atoms held. Those are the states that were stable in r²SCAN or might become so, with any other spin that lay lowest in PBEsol but that neither of the two could hold, and the hybrid hasn't tested any other charge. The valence-band top is the perfect cell's highest level, moved by r²SCAN's step from its k-point to the true top, and the gap of 5.4 eV is HSE06's by our DFT code. These values leave out spin–orbit coupling, which narrows the ground state's gap by 0.05 eV.", "As the Fermi level rises through the gap, the defect's charge goes from +3 to +2, then +1, then 0, then −1. (+3/+2) lies 0.31 eV above the valence-band top and 5.05 eV below the conduction-band bottom. (+2/+1) lies 1.61 eV above the valence-band top and 3.75 eV below the conduction-band bottom. (+1/0) lies 4.19 eV above the valence-band top and 1.18 eV below the conduction-band bottom. (0/−1) lies 4.78 eV above the valence-band top and 0.59 eV below the conduction-band bottom.", "Counting from the valence-band top, the study from r²SCAN's energies, in the same gap, has (+4/+3) at 0.40 eV; (+3/+2) at 0.95 eV; (+2/+1) at 2.02 eV; (+1/0) at 3.83 eV; (0/−1) at 4.58 eV; (−1/−2) at 4.98 eV.", "At a charge of +2, with four unpaired electrons and 79% of the atoms' spin on one Co, it has 4 O at 1.85 to 1.93 Å, where Li had 4 O at 1.93 to 2.07 Å. At a charge of +1, with three unpaired electrons and 91% of the atoms' spin on one Co, it has 5 O at 1.95 to 2.36 Å, where Li had 5 O at 1.93 to 2.39 Å. At a charge of +3, with three unpaired electrons and 81% of the atoms' spin on one Co, it has 5 O at 1.85 to 1.90 Å, where Li had 4 O at 1.93 to 2.07 Å. At a charge of 0, with two unpaired electrons and 91% of the atoms' spin on one Co, it has 5 O at 2.09 to 2.22 Å, where Li had 4 O at 1.93 to 2.07 Å, and lies 0.4 Å off the site. At a charge of −1, with one unpaired electron and 82% of the atoms' spin on one Co, it has 5 O at 2.06 to 2.39 Å, where Li had 4 O at 1.93 to 2.07 Å, and lies 0.6 Å off the site.", "At a charge of +4, HSE06 leaves a force of 0.9 eV/Å, net of any in the perfect cell, on an atom of a localised state that misses being stable by 0.43 eV, so that state might gain up to some tenths of an eV by relaxing.", "In r²SCAN another spin lay about as low at a charge of +3 and +2. The hybrid may not have been run with that spin, so such a charge may be more stable than it seems here.", "In the study in r²SCAN, the last hole at a charge of +3 is bound hardly more deeply, if at all, than one that traps itself in the perfect crystal, which gains 0.81 eV with its self-interaction avoided. So it may belong or pass to the host, and that charge may not be stable. In such a compound of Ta, HSE06's gap may be too wide as well as too narrow, and the levels' depths err with it.", "The remaining notes are on the crystal's structure and ground state.", "Learned potentials relaxed some other structures of this formula and put them higher, and DFT didn't calculate them, so one may still be lower."]}, "run_times": {"this_property": ["Our DFT code, r²SCAN single point (11 atoms, 100 k-points): 6 s on 4 vCPUs (AMD EPYC).", "Our DFT code, HSE06 single point with band energies (11 atoms, 50 k-points, bands at 5 k-points): 25 s on 16 vCPUs (AMD EPYC).", "Our DFT code, r²SCAN single point with band energies (11 atoms, 240 k-points, bands at 4 k-points): 8 s on 4 vCPUs (AMD EPYC).", "Our DFT code, r²SCAN DFPT Γ-point phonons, permittivity and Born charges with their ground state (11 atoms, 100 k-points, further k-points of its own for the field's response): 19 s on 16 vCPUs (AMD EPYC).", "pydefect, finite-size charge corrections, 46 runs: 2 to 5 s each on 4 vCPUs, summing to 1.9 min.", "Its runs, timed or not, include those on the perfect crystal, and the semilocal search for the defect's structures."]}}